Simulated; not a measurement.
{"formula": "Ba2Pt3AuSb4", "space_group": "P-4m2", "property": "plasma frequency and Fermi velocity", "method": {"name": "r²SCAN+rVV10", "program": "The DFT code and BoltzTraP2 26.3.1", "known_error": "In our tests on 28 metals, its plasma frequencies missed the measured ones by 13% in the median and were mostly too high, most of all in the magnets Fe and FeSn, at 1.7 and 2.6 times the measured."}, "notes": ["BoltzTraP2 interpolated the bands from 550 irreducible k-points. The sums over the Fermi surface are at 300 K, without spin–orbit coupling. The plasma frequency is Drude's, unscreened. All electrons are taken to have one mean free path λ, which isn't calculated. Correlations that make electrons heavier are left out."], "values": {"plasma_frequency_eV": 4.0, "rms_fermi_velocity_1e5_m_per_s": 5.27, "resistivity_times_mean_free_path_1e-16_ohm_m2": 18.9, "lowest_plasma_frequency_eV": 2.49, "highest_plasma_frequency_eV": 4.58, "resistivity_times_mean_free_path_along_best_axis_1e-16_ohm_m2": 14.8, "resistivity_times_mean_free_path_along_worst_axis_1e-16_ohm_m2": 43.2}, "structure": {"cell": {"a": 4.795, "c": 10.625}, "sites": [["Ba", "2g", 0, 0.5, 0.2449], ["Pt", "1a", 0, 0, 0], ["Pt", "2g", 0, 0.5, 0.6166], ["Au", "1b", 0.5, 0.5, 0], ["Sb", "1c", 0.5, 0.5, 0.5], ["Sb", "1d", 0, 0, 0.5], ["Sb", "2g", 0, 0.5, 0.869]], "relaxed_in": "r²SCAN+rVV10", "starting_structure": "a calculated one from the Alexandria database"}, "ground_state": {"method": "r²SCAN+rVV10", "program": "dft", "energy_above_hull_meV_per_atom": 18, "magnetic_order": "none"}, "notes_on_the_results": {"notes": ["The plasma frequency is 4.58 eV in the ab plane and 2.49 along c, with a root mean square of 4.00. On their own k-mesh, these sums have 0.54 states per eV and atom at the Fermi level.", "The resistivity times λ is 14.8 × 10⁻¹⁶ Ω m² in the ab plane and 43.2 along c, with a harmonic mean of 18.9."]}, "run_times": {"this_property": ["r²SCAN+rVV10 single point with band energies, 7 runs (10 atoms, 192 k-points): from 10 s (bands at 40 k-points) to 42 s (bands at 320 k-points) on 16 vCPUs (AMD EPYC), summing to 3.3 min.", "BoltzTraP2, band interpolation and Boltzmann transport, 4 runs (10 atoms, 5 bands): from 5 s (40 irreducible k-points) to 9 s (550 irreducible k-points) on 4 vCPUs (AMD EPYC), summing to 28 s.", "Together these used 55 vCPU-minutes."]}}